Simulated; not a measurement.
{"formula": "V6GaAl5", "space_group": "Immm", "property": "magnetocrystalline anisotropy and orbital moments", "method": {"name": "r²SCAN with spin–orbit coupling, in the projected form, by second variation, summed by tetrahedra, without the spins' canting", "program": "dft", "known_error": "On 20 ferromagnetic metals in our tests, given their measured structures and orders, it had the measured easy direction for 16 and the anisotropy constant within a factor of two for 10, but another order can reverse its sign. r²SCAN has no unique form for spins that can tilt. On 60 random magnets with small cells, in the DFT code but with smearing, older PAW data and coarser k-meshes, the spin–orbit part in its multicollinear form, which we trust less, differed from the projected form's by a median of 21%, and had the other sign for 6."}, "notes": ["In the calculated order, spins are opposed in all of the V2–V2 pairs at 2.69 Å and in all of the V1–V2 pairs at 2.69 Å. An element's sites are numbered as they come in the structure. The real crystal's pattern can be another.", "The anisotropy is for 0 K, and includes the dipolar energy. We haven't tested the orbital moments against measurements.", "The remaining notes are on the crystal's structure and ground state.", "r²SCAN can give a metal moments that are too large, or that the real one lacks, and can choose the wrong order.", "r²SCAN's large moments on V made several metals' volumes over 5% too large in our tests."], "structure": {"cell": {"a": 4.097, "b": 8.102, "c": 10.456}, "sites": [["V", "4g", 0, 0.2492, 0], ["V", "8l", 0, 0.2507, 0.333], ["Ga", "2b", 0, 0.5, 0.5], ["Al", "2c", 0.5, 0.5, 0], ["Al", "4i", 0, 0, 0.168], ["Al", "4j", 0.5, 0, 0.335]], "relaxed_in": "r²SCAN", "starting_structure": "a calculated one from the Alexandria database"}, "values": {"anisotropy_constant_MJ_per_m3": 0.26, "anisotropy_energy_meV_per_magnetic_atom": 0.047, "easy_axis": "b", "direction_is_clear_of_the_k_point_error": true, "orbital_moments_μB": {"spins along b": {"V1": -0.014, "V2": -0.014}, "spins along c": {"V1": -0.009, "V2": -0.01}}}, "ground_state": {"method": "r²SCAN", "program": "dft", "energy_above_hull_meV_per_atom": null, "magnetic_order": "antiferromagnetic"}, "notes_on_the_results": {"notes": ["Spin–orbit coupling is added to the collinear state by second variation. In r²SCAN the spin moments within atomic spheres are V1 ±1.55, V2 ±1.55 μB.", "The easiest direction is b. Spins along c cost 0.047 meV per magnetic atom more, and along a, the hardest, 0.047. The barrier between the first two is K = 0.258 MJ/m³, to within about 0.007 from the k-points and how they are summed.", "In meV per magnetic atom, the energy along c less that along b is made of +0.0349 from spin–orbit coupling in second variation with smearing, +0.0005 from removing the smearing and +0.0112 from the dipolar fields between the atoms (without a sample's shape). Half the change in each element's spin–orbit energy is V +0.0268, Ga +0.0047, Al +0.0033. That splits what two elements cause together equally between them, and would add up to the first part if second order were exact.", "Orbital moments are means over a site's atoms, projected on orthogonalised (Löwdin) atomic orbitals, in second variation, and positive where parallel to the atom's spin.", "The dipolar part is summed over the spin density of the run without spin–orbit coupling. It leaves out each atom's field on itself, taking an atom to be all the points that lie nearest to it. With touching spheres as the atoms, it would be +0.0135 meV per magnetic atom, in place of +0.0112.", "In its projected form, r²SCAN sees the spin density only along the direction that is being tested, so a tilt of the spins away from that direction has no exchange field. Symmetry lets the spins cant when they lie along some of these directions. The projected form leaves out the energy of that canting, which can exceed the whole anisotropy, and reverse its sign.", "The finest k-mesh has 2,592 points. The directions' energies are summed on it by tetrahedra, which have no smearing but converge more slowly with the k-mesh. The density, the spin and orbital moments and the elements' shares have a Gaussian smearing of 0.1 eV. The PAW data and the cutoff, of 429 eV, are the defaults of the DFT code.", "The remaining notes are on the crystal's structure and ground state.", "The energy above the hull isn't given."]}, "run_times": {"this_property": ["r²SCAN single point (12 atoms, 324 k-points, spin-polarised): 82 s on 4 vCPUs (Intel Xeon).", "NumPy and SciPy, dipolar sum over the spin density: 10 s on 4 vCPUs (Intel Xeon).", "r²SCAN single point with force-theorem magnetic anisotropy, continued from the converged state (12 atoms, 324 k-points, 2,592-point k-mesh for the non-self-consistent bands, spin-polarised): 11 min on 4 vCPUs (Intel Xeon).", "Together these used 52 vCPU-minutes."]}}